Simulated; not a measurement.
{"formula": "LaRh3", "space_group": "R-3m", "property": "Bader charges", "method": {"name": "r²SCAN, with Bader's analysis of the density", "program": "our DFT code", "known_error": "In our tests on over 100 crystals, our DFT code's and VASP's mean charges of an element differed by 0.01 e in the median, and by about 0.3 e at most, in perchlorates, where our DFT code's match a calculation with all the electrons."}, "notes": ["Sites are numbered by element in the order of the structure's list, and are given only where an element's atoms differ by 0.05 e or more.", "A Bader charge is not an oxidation state: in a salt it's usually smaller, and in an alloy it also counts how the atoms share the space.", "Our own script averages the atoms' charges, and gives any maximum of the density on a bond between two like atoms of a non-metal or metalloid to those atoms.", "Electrons between the atoms, as in an electride, count as an atom's unless the density has a maximum there."], "values": {"mean_charges_e": {"La": 1.47, "Rh": -0.49}, "charges_of_unlike_sites_e": {"La1": 1.58, "La2": 1.42, "Rh1": -0.68, "Rh2": -0.31, "Rh3": -0.52}, "mean_basin_volumes_Å3": {"La": 19.7, "Rh": 17.5}}, "structure": {"cell": {"a": 5.318, "c": 26.576}, "sites": [["La", "3a", 0, 0, 0], ["La", "6c", 0, 0, 0.1382], ["Rh", "3b", 0, 0, 0.5], ["Rh", "6c", 0, 0, 0.3324], ["Rh", "18h", 0.1674, 0.8326, 0.2525]], "relaxed_in": "r²SCAN", "starting_structure": "a measured one from the Crystallography Open Database"}, "ground_state": {"method": "r²SCAN", "program": "our DFT code", "energy_above_hull_meV_per_atom": 0, "magnetic_order": "none"}, "run_times": {"this_property": ["Our DFT code, r²SCAN single point with Bader charges (12 atoms, 500 k-points): 30 s on 4 vCPUs (AMD EPYC)."]}}